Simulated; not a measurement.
{"formula": "CuC2N3", "space_group": "Cmcm", "property": "point defect", "of": {"defect": "Sm on Cu's site"}, "method": {"name": "r²SCAN+rVV10 supercell at one k-point, searched from several starting structures in PBEsol, corrected for its size, and set against HSE06's band edges, with the 4f electrons of Sm held in the core, as many as Sm³⁺ has", "program": "VASP 6.6.1, with our DFT code for the band edges and the permittivity, and pydefect 0.10.1 for the correction", "known_error": "This sort of defect wasn't checked systematically, but donors' levels deeper than 0.1 eV were 0.4 eV from measured ones on average, and anion vacancies' 0.6 eV; any level at which the 4f shell of Sm gains or loses an electron is missing, and so is any charge that needs one; formation energies were 0.5 eV off for Schottky and Frenkel pairs, nearly all in halides, and a like calculation of neutral oxygen vacancies was 0.8 eV off."}, "notes": ["Charges from +2 to −2 were calculated, in a supercell of 108 atoms whose images lie 10.1 Å apart. There, at one mean-value k-point, away from Γ, VASP relaxed 14 defect structures with PBEsol, and then, with r²SCAN+rVV10, the best at each charge that the defect held. A relaxation stops, often at its first step in the second functional, once it is predicted to gain under 4 meV more in the first or 8 meV in the second, and that gain is counted. One that runs out of steps may have up to 50 meV left. The size correction (after Kumagai and Oba) uses a static permittivity of 4.1 to 8.4 by axis.", "Only the nearest neighbours are listed, so longer bonds may be left out.", "The remaining notes are on the crystal's structure and ground state.", "The gap in r²SCAN+rVV10 is typically 20 to 30% too narrow, by our tests."], "caution": "Some of these results are doubtful; see the notes after them.", "values": {"stable_charges": null, "transition_levels": null, "formation_energy_with_fermi_level_at_valence_band_top_eV": null, "formation_energy_with_fermi_level_in_mid_gap_eV": null}, "structure": {"cell": {"a": 3.37, "b": 5.791, "c": 15.611}, "sites": [["Cu", "4a", 0, 0, 0], ["C", "8f", 0, 0.1842, 0.1767], ["N", "4c", 0, 0.2846, 0.25], ["N", "8f", 0, 0.1197, 0.1059]], "relaxed_in": "r²SCAN+rVV10", "starting_structure": "a calculated one from the Materials Cloud three-dimensional crystals database, as copied in the data set Massive Atomic Diversity"}, "ground_state": {"method": "r²SCAN+rVV10", "program": "our DFT code", "energy_above_hull_meV_per_atom": 346, "magnetic_order": "none"}, "notes_on_the_results": {"notes": ["The band edges are HSE06's, by our DFT code, 3.4 eV apart. Aligned by the mean electrostatic potential, HSE06's valence-band top lies 0.74 eV below r²SCAN+rVV10's, and its conduction-band bottom 0.36 eV above r²SCAN+rVV10's, whose gap is 2.30 eV with the supercell's settings. Unless it is said below, a deep level stays put while those edges move, so its depth changes by that edge's shift.", "The defect's levels aren't settled, since at a charge of 0, −1 and −2 the whole cell rearranged. Started from the same rearrangement, the perfect supercell gains nothing that matters in PBEsol, so the rearrangement is the defect's own, and reaches too far for this cell.", "The study goes on without counting those runs of the defect, so none of the numbers below is settled. That leaves no calculated state at a charge of −1 and −2, though one there may be stable. It may lie far lower, so any formation energy below may be far too high, and any charge beyond those that were calculated is a guess. As the Fermi level rises through the gap, the defect's charge goes from +2 to 0. (+2/0) lies 1.88 eV above the valence-band top and 1.52 eV below the conduction-band bottom. It takes more than one electron at once (negative U), and there the charge +1 lies 0.44 eV higher.", "At a charge of +2, it has 6 N at 2.33 to 2.79 Å, where Cu had 2 N at 1.79 Å, and lies 1.4 Å off the site, and 2 Cu atoms have moved 0.9 to 1.1 Å away from the defect's site. At a charge of 0, it has 6 N at 2.37 to 2.72 Å, 1 C at 2.83 Å and 1 Cu at 2.88 Å, where Cu had 2 N at 1.79 Å, and lies 1.4 Å off the site, and one C atom has moved 1.2 Å off its site.", "Formation energy, not settled: 1.74 eV with the Fermi level in mid-gap (−1.66 eV at the valence-band top and 2.10 eV at the conduction-band bottom), with chemical potentials, counted from the elements at 0 K, of −5.23 eV for Sm and 0.00 eV for Cu, in equilibrium with elemental C, elemental Cu and solid Sm₂(CN₂)₃ from the Materials Project. By these energies the crystal can't form from N₂ at 1000 K and 1 bar (−1.03 eV for N), so, of the growths that its competing phases allow, the one that needs the least of that gas is taken, whether or not it is the best. Where the energy is below zero, the defect would form until it had moved the Fermi level. These energies put the crystal 322 meV per atom above its competing phases of other formulas, so it is taken as level with them, which narrows the chemical potentials' range or fixes them.", "At a charge of +1 the defect can capture an electron from the conduction-band bottom, which frees 1.96 eV. Its luminescence isn't settled, since its levels aren't, so these numbers are only for information. The atoms then move, by 17.4 amu^½ Å in mass-weighted distance, and give 0.56 eV to phonons, so the emission peaks at 1.41 eV. Of that relaxation, 0.09 eV is the correction for the cell's size, mostly for the ions' polarisation beyond it. The motion and its forces are only those within the cell. By the forces that set off that motion, the phonons' mean energy is 68 meV, and so the Huang–Rhys factor is 8.2. That makes the band 0.46 eV wide at half its height in the cold, and 0.49 eV at 300 K. The two states' parabolas cross 0.88 eV up, which is the classical barrier to capture without light. Any error in HSE06's gap passes into these energies. This capture is at the level (+1/0), 1.44 eV above the valence-band top and 1.96 eV below the conduction-band bottom. That isn't among the levels above, since the state at a charge of +1 misses being stable by 0.44 eV where it comes nearest. In that state, with one unpaired electron and 71% of the atoms' spin on one Cu and two N, it has 6 N at 2.28 to 2.74 Å, where Cu had 2 N at 1.79 Å, and lies 1.8 Å off the site, and one Cu atom has moved 1.5 Å away from the defect's site.", "At a charge of +2, 0, −1 and −2 at least one starting structure didn't settle, or rearranged the whole cell, and is left out. The 4f electrons of Sm are held in the core, so any band edge, level or trapping that they would bring is left out.", "These further numbers aren't settled. States at a charge of 0, −1 and −2 aren't counted, since the whole cell rearranged. If they are counted, then by r²SCAN+rVV10's own states, at +2, +1, 0, −1 and −2, (+2/0) lies 1.66 eV above the valence-band top, (0/−2) lies 0.30 eV below the conduction-band bottom and the uncounted state at a charge of −1 misses being stable by 0.18 eV. The formation energy in mid-gap is then 1.66 eV, under the conditions of growth that favour the defect most."]}, "run_times": {"this_property": ["Our DFT code, r²SCAN single point, 2 runs (12 atoms): 7 s (288 k-points) and 9 s (60 k-points) on 4 vCPUs.", "Our DFT code, r²SCAN single point with band energies, 3 runs (12 atoms): from 5 s (60 k-points, bands at 12 k-points) to 13 s (60 k-points, bands at 106 k-points) on 4 vCPUs (Intel Xeon 6975P-C), summing to 28 s.", "Our DFT code, HSE06 single point with band energies (12 atoms, 60 k-points, bands at 2 k-points): 10 min on 16 vCPUs (AMD EPYC).", "Our DFT code, r²SCAN DFPT Γ-point phonons, permittivity and Born charges with their ground state (12 atoms, 128 k-points, further k-points of its own for the field's response): 2.3 min on 4 vCPUs (Intel Xeon Platinum 8488C).", "pydefect, finite-size charge corrections, 18 runs: 2 to 3 s each on 4 vCPUs, summing to 41 s.", "Its runs, timed or not, include those on the perfect crystal, and any on an element, but not those behind its hull of competing phases."]}}